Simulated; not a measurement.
{"formula": "Li3CuB3O7", "space_group": "P-1", "property": "magnetic ground state among collinear orders", "method": {"name": "r²SCAN", "program": "dft", "known_error": "On insulators without a U in our tests, it told rightly whether a magnet has a net moment or is an antiferromagnet in 124 of 135, missed measured ordered moments by 0.4 μB on average, and gave an order to 9 of 22 that really have none. Its competing phases and elements may have used one too. Put on one zero, their energies agreed within 0.13 meV per atom in nine of ten, but about one magnetic run in fifty ended in another state."}, "notes": ["The moments are spins alone, and a site's is that within a sphere whose radius is about 0.4 of its atom's shortest bond.", "A label such as O3 counts that element's sites, in the structure's order."], "caution": "Some of these results are doubtful; see the notes after them.", "structure": {"cell": {"a": 3.288, "b": 8.783, "c": 9.443, "alpha": 84.36, "beta": 88.37, "gamma": 85.82}, "sites": [["Li", "2i", 0.0158, 0.0901, 0.1377], ["Li", "2i", 0.0262, 0.7474, 0.457], ["Li", "2i", 0.4854, 0.9732, 0.3674], ["Cu", "2i", 0.4045, 0.3383, 0.0369], ["B", "2i", 0.0623, 0.2085, 0.8028], ["B", "2i", 0.2323, 0.4861, 0.7513], ["B", "2i", 0.4402, 0.7476, 0.6641], ["O", "2i", 0.0215, 0.9077, 0.2724], ["O", "2i", 0.0927, 0.3514, 0.7147], ["O", "2i", 0.1159, 0.1946, 0.9457], ["O", "2i", 0.2565, 0.608, 0.6485], ["O", "2i", 0.3446, 0.4983, 0.8851], ["O", "2i", 0.4859, 0.202, 0.2069], ["O", "2i", 0.4911, 0.167, 0.4592]], "relaxed_in": "r²SCAN", "starting_structure": "a calculated one from the Materials Project"}, "values": {"magnetic_order": "antiferromagnetic", "kind_of_order_is_decided_in_this_method": true, "net_moment_μB_per_formula_unit": 0.0, "site_moments_μB": {"Cu": [0.68, -0.68], "O3": [0.06, -0.06], "O6": [0.05, -0.05]}, "list_of_orders": [{"order": "spins opposed in all of the Cu–Cu pairs at 2.94 Å, all at 3.29 Å, none at 6.07 Å and all at 9.44 Å", "energy_meV_per_magnetic_atom": -23}, {"order": "the ground state's order (spins opposed in all of the Cu–Cu pairs at 2.94 Å, all at 3.29 Å, none at 6.07 Å and none at 9.44 Å)", "energy_meV_per_magnetic_atom": -23}, {"order": "spins opposed in all of the Cu–Cu pairs at 2.94 Å, all at 3.29 Å, all at 6.07 Å and all at 9.44 Å", "energy_meV_per_magnetic_atom": -23}, {"order": "spins opposed in all of the Cu–Cu pairs at 2.94 Å, all at 3.29 Å, all at 6.07 Å and none at 9.44 Å", "energy_meV_per_magnetic_atom": -23}, {"order": "parallel spins", "energy_meV_per_magnetic_atom": 0}]}, "ground_state": {"method": "r²SCAN", "program": "dft", "energy_above_hull_meV_per_atom": 30}, "notes_on_the_results": {"notes": ["By their coarse meshes of k-points, the list's energies can be several meV off.", "Spins are opposed in all of the Cu–Cu pairs at 2.97 Å and in all at 3.29 Å. The spins form (110) layers 1.6 Å apart, two up and two down.", "This is the lowest state found from 18 collinear starts. The list's distances and energies, per Cu, are from rougher runs with fewer k-points, on the structure relaxed from parallel spins. With the two compared states relaxed and with the full k-points, this state lies 26 meV per Cu below parallel spins. The list leaves out further states, from −23 up.", "Without a U, the gap in r²SCAN of a compound with moments on an open d shell can be several times too narrow."]}}